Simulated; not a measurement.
{"formula": "YF3", "space_group": "Pnma", "property": "relaxed structure and ground state", "method": {"name": "vdW-DF3-opt2", "program": "VASP 6.6.1", "in_general": "The crystal is relaxed with density functional theory in VASP, a plane-wave PAW code, using vdW-DF3-opt2, a nonlocal van der Waals functional, with spin. DFT starts from a learned potential's guess (PET-MAD or PET-OMat) where that lies near the starting structure, and from the starting structure too where the guess goes far. A few collinear magnetic orders are tried wherever a moment survives, and the relaxation keeps the starting symmetry unless such an order lowers it. All this is at 0 K, for perfectly ordered crystals, without zero-point energy, spin–orbit coupling or a Hubbard U. VASP gives the energies, forces and stresses, and our own optimiser moves the atoms and the cell, with the stress corrected for the finite cutoff."}, "values": {"volume_Å3_per_atom": 11.99, "density_g_per_cm3": 5.05, "formation_energy_eV_per_atom": -4.33, "band_gap_eV": 7.87, "least_direct_gap_eV": 7.9, "magnetic_order": "none"}, "structure": {"cell": {"a": 6.381, "b": 6.87, "c": 4.376}, "sites": [["Y", "4c", 0.1311, 0.25, 0.0638], ["F", "4c", 0.4778, 0.25, 0.9119], ["F", "8d", 0.1655, 0.5629, 0.8802]], "relaxed_in": "vdW-DF3-opt2", "starting_structure": "a measured one from the Crystallography Open Database", "before_relaxation": {"space_group": "Pnma", "cell": {"a": 6.353, "b": 6.85, "c": 4.393}, "sites": [["Y", "4c", 0.134, 0.25, 0.059], ["F", "4c", 0.472, 0.25, 0.899], ["F", "8d", 0.165, 0.56, 0.863]]}}, "measured": ["Measured at an unlisted temperature: a = 6.353 Å, b = 6.850 Å and c = 4.393 Å (Zalkin and Templeton, Journal of the American Chemical Society 75, 2453, 1953; COD 4124705). The relaxed volume is 0.3% larger. In the measured cell, the relaxed fractional coordinates put every atom within 0.08 Å of its measured place."], "notes_on_the_results": {"notes": ["Relaxed YF₃: space group Pnma, 16 atoms in the primitive cell, 11.99 Å³ per atom, 5.05 g/cm³", "Neighbours: Y has 9 F at 2.29 to 2.49 Å. F1 has 3 Y (1 at 2.30, 1 at 2.31 and 1 at 2.49 Å). F2 has 3 Y (1 at 2.29, 1 at 2.30 and 1 at 2.31 Å). The shortest Y–Y distance is 3.58 Å.", "Formation energy: −4.330 eV per atom, from hcp Y (space group P6_3/mmc) and F₂ molecules.", "Magnetism: no moments survive from a start with parallel spins.", "Band gap (vdW-DF3-opt2): 7.87 eV, indirect, from the zone-boundary point k = (0, 0, 0.5) to Γ. The least direct gap is 7.90 eV, at the zone-boundary point k = (0, 0, 0.5). Here k is in the reciprocal axes of the conventional cell."]}, "run_times": {"this_calculation": ["VASP, vdW-DF3-opt2 single point, 2 runs (16 atoms): 78 s (24 k-points, spin-polarised, light settings) and 95 s (120 k-points) on 32 vCPUs (AMD EPYC).", "The learned potential PET-OMat, finite-difference Hessian to precondition DFT's relaxation (16 atoms): 10 s on 4 vCPUs (AMD EPYC).", "VASP, vdW-DF3-opt2 relaxation (16 atoms, 24 k-points, 5 steps): 2.6 min on 32 vCPUs (Intel Xeon).", "VASP, vdW-DF3-opt2 single point with band energies (16 atoms, 48 k-points, bands at 107 k-points): 88 s on 32 vCPUs (AMD EPYC).", "Together these used 3.7 vCPU-hours."]}}